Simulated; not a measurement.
{"material": "amorphous Ga₈Se₆₂S₃₀", "family": "selector and phase-change alloys", "design": {"base": "Se", "second": "S", "second_percent": 30, "third": "Ga", "third_percent": 8, "fourth": null, "fourth_percent": 0}, "nominal_atomic_percent": {"Ga": 8.0, "S": 30.0, "Se": 62.0}, "method": "One cell of this glass, which learned potentials quenched from the melt and DFT then relaxed. One cell's values scatter about the glass's. The melts were cooled under a load, which was chosen to bring six trial glasses near their measured densities. So fast a quench leaves more disorder than a real glass has, and the composition may really crystallise or unmix. VASP then calculated the cells in r²SCAN+rVV10 at one k-point, without spin. A learned potential proposes how the ions follow a strain or a field, and directions in which it slides are pinned. That can leave one cell's modulus a fifth too high. The moduli are Voigt's averages, an upper bound. Neighbours are counted within 0.4 Å of the sum of their covalent radii but not across four-membered rings, and their means are over the atoms. The mean bond length averages each kind of bond's median. The formation energy is from the elements' crystals and molecules, with no correction. The electrons' responses are plain r²SCAN's. The spectrum is of independent electrons on a finer mesh, with the empty bands raised by HSE06's shift. Tauc's line is fitted where α is 100,000 to 400,000 per cm. The index is at 1550 nm, from that spectrum alone. The index leaves out the defects' absorption, below the Tauc gap or under 0.25 eV in r²SCAN. A nearly gapless cell's index can be a fifth from the others'.", "check_against_measurements": {"summary": "Against measurements on chalcogenide films and glasses, this method's mean error, and its root-mean-square error in a change, were: density 3% low and 4% (32 cases, and 1 with no value); Young's modulus 14% low and 20% (32 cases); index 7% high and 11% (18 cases); dielectric constant κ 4% high and 24% (8 cases, and 2 with no value); Tauc gap 22% low and 29% (27 cases). Over amorphous materials of all sorts, they were 1% high and 2% for 50 bond lengths, and 1% high and 13% for 53 coordination numbers. Between like materials the Tauc gap did no better than predicting no change. There were too few cases to judge dielectric constant κ. No formation energy or thermal conductivity was compared.", "properties": {"density": {"bar": "met", "least_change_taken_as_resolved": "10%"}, "Young's modulus": {"bar": "missed, with an error in a change of 20%, against a bar of 13% and 44% for predicting no change", "least_change_taken_as_resolved": "22%"}, "refractive index": {"bar": "missed, with an error in a change of 11%, against a bar of 3.5% and 22% for predicting no change", "least_change_taken_as_resolved": "13%"}, "mean bond length": {"bar": "missed, with an error in a change of 2.7% among films, against a bar of 2% and 22% for predicting no change", "least_change_taken_as_resolved": "4%"}, "mean coordination number": {"bar": "missed, with an error in a change of 13% (15% among films), against a bar of 10% and 69% for predicting no change", "least_change_taken_as_resolved": "17%"}}, "failed": {"Tauc gap, between like materials": "an error in a change of 29%, against a bar of 9% and 24% for predicting no change"}}, "atoms_in_the_cell": {"Ga": 8, "S": 30, "Se": 62}, "density_g_per_cm3": 3.612, "youngs_modulus_gpa": 11.349, "mean_coordination": 2.24, "mean_bond_length_angstrom": 2.298, "formation_energy_ev_per_atom": -0.034, "refractive_index": 2.48, "tauc_gap_ev": 1.58, "bulk_modulus_gpa": 8.306, "shear_modulus_gpa": 4.46, "electronic_dielectric_constant": 5.882, "hse06_gap_between_levels_at_gamma_ev": 1.644, "failures": ["It gave no ions' response. The learned potential, which proposes the ions' moves, kept sliding into other minima."], "structure_from_the_learned_potential": {"cubic_cell_side_angstrom": 14.296, "positions_angstrom": {"Ga": [[3.741, 4.709, 6.378], [2.374, 1.7, 8.035], [7.075, 7.505, 6.962], [9.06, 3.926, 8.775], [13.312, 2.091, 8.577], [0.266, 3.883, 5.675], [1.066, 5.121, 8.918], [3.459, 7.496, 8.677]], "S": [[12.694, 12.097, 4.751], [4.438, 8.477, 14.053], [6.06, 10.367, 1.811], [5.916, 9.74, 8.024], [12.477, 2.485, 12.892], [11.998, 7.904, 5.522], [3.887, 9.637, 8.033], [10.375, 8.066, 4.378], [2.903, 0.963, 1.224], [13.554, 4.224, 7.773], [13.617, 8.488, 4.326], [6.483, 8.344, 4.957], [11.309, 1.371, 9.149], [4.297, 0.59, 7.927], [6.453, 6.499, 4.05], [4.828, 3.136, 5.146], [6.498, 2.562, 6.183], [10.071, 5.721, 11.979], [8.869, 11.857, 4.449], [6.523, 13.439, 13.29], [8.892, 8.637, 7.821], [1.367, 7.129, 8.012], [5.471, 13.477, 11.505], [2.959, 3.856, 8.411], [12.552, 3.839, 4.631], [7.462, 13.663, 8.987], [14.137, 12.119, 3.376], [8.723, 3.476, 0.364], [11.024, 11.803, 1.708], [5.387, 8.443, 1.566]], "Se": [[6.918, 3.113, 9.578], [8.477, 12.57, 12.802], [9.817, 13.247, 2.942], [8.493, 1.569, 1.375], [8.996, 13.169, 7.538], [2.679, 4.502, 0.953], [8.221, 3.675, 5.366], [2.355, 7.982, 0.376], [13.221, 6.896, 13.498], [13.07, 1.606, 1.979], [13.636, 7.058, 2.683], [3.887, 13.103, 3.12], [8.032, 6.551, 2.499], [7.361, 3.532, 12.899], [0.801, 1.023, 9.653], [1.29, 1.607, 5.704], [4.348, 1.533, 14.019], [10.369, 11.212, 9.9], [11.98, 11.427, 8.211], [1.969, 9.628, 1.963], [14.154, 1.876, 14.26], [3.875, 11.393, 4.764], [5.003, 5.086, 1.217], [2.903, 1.427, 12.086], [11.624, 7.324, 11.862], [11.689, 11.587, 11.825], [11.081, 0.829, 12.959], [10.025, 5.956, 3.493], [6.418, 1.706, 2.592], [0.946, 10.721, 9.706], [8.246, 10.268, 13.271], [6.024, 5.416, 13.464], [3.813, 12.108, 11.615], [0.729, 5.048, 11.282], [1.96, 11.488, 0.516], [13.781, 0.388, 6.712], [12.089, 14.221, 5.097], [12.989, 3.956, 2.499], [7.72, 13.41, 5.456], [3.01, 5.373, 11.765], [0.159, 10.902, 13.404], [1.144, 9.551, 11.719], [8.756, 5.469, 6.85], [10.694, 4.087, 10.602], [2.03, 13.637, 12.422], [7.123, 7.692, 10.725], [12.976, 12.671, 1.443], [6.165, 13.619, 2.675], [5.257, 6.059, 7.814], [8.205, 10.224, 1.309], [2.336, 12.321, 6.256], [9.259, 7.425, 9.606], [3.689, 7.515, 11.079], [12.215, 8.061, 1.04], [3.534, 12.839, 8.192], [10.198, 2.275, 7.421], [6.654, 9.873, 10.148], [2.564, 2.838, 2.513], [12.538, 13.71, 11.656], [7.978, 1.142, 10.266], [13.508, 9.687, 8.463], [1.989, 5.269, 4.838]]}}, "structure_relaxed_by_dft": {"cubic_cell_side_angstrom": 14.341, "positions_angstrom": {"Ga": [[3.737, 4.773, 6.325], [2.47, 1.662, 7.908], [6.729, 7.943, 7.044], [8.982, 4.786, 9.143], [13.506, 2.094, 8.604], [0.289, 3.905, 5.663], [1.262, 5.027, 8.996], [3.527, 7.494, 8.823]], "S": [[12.717, 12.282, 4.685], [4.632, 8.585, 14.226], [6.452, 10.486, 1.764], [5.83, 9.915, 8.167], [12.346, 2.327, 12.888], [12.188, 8.761, 5.134], [3.826, 9.668, 8.131], [10.358, 8.796, 4.292], [2.95, 0.772, 1.218], [13.735, 4.227, 7.842], [13.6, 8.947, 3.641], [6.301, 8.441, 4.889], [11.472, 1.671, 9.436], [4.331, 0.445, 7.653], [6.529, 6.485, 4.255], [4.944, 3.274, 5.099], [6.385, 2.581, 6.368], [10.214, 5.994, 12.154], [9.239, 12.045, 4.908], [6.576, 13.334, 12.845], [8.874, 8.311, 7.712], [1.442, 7.094, 8.179], [5.441, 13.063, 11.114], [3.142, 3.793, 8.357], [12.539, 3.729, 4.808], [7.688, 0.17, 9.065], [14.099, 12.322, 3.244], [8.806, 2.973, 0.598], [10.916, 12.01, 1.721], [5.462, 8.731, 1.789]], "Se": [[6.901, 3.709, 9.737], [8.53, 12.396, 12.489], [9.606, 13.292, 2.981], [8.15, 0.945, 1.012], [9.597, 14.312, 7.716], [2.661, 4.274, 0.633], [8.361, 3.28, 5.642], [2.582, 7.924, 0.428], [13.428, 6.632, 13.449], [12.873, 1.625, 1.98], [13.699, 6.89, 2.759], [3.876, 12.733, 2.942], [8.112, 6.567, 2.704], [7.573, 3.652, 13.218], [0.944, 0.922, 9.561], [1.302, 1.6, 5.644], [4.415, 1.268, 14.087], [10.313, 11.187, 9.668], [11.968, 11.524, 8.044], [1.905, 9.606, 1.87], [14.015, 1.886, 14.332], [3.935, 11.23, 4.698], [4.879, 4.963, 1.356], [3.049, 1.175, 12.084], [11.86, 7.5, 11.972], [11.617, 11.458, 11.649], [11.027, 0.606, 12.946], [10.153, 6.563, 3.765], [6.339, 1.522, 2.603], [0.847, 10.832, 9.73], [8.315, 10.105, 13.069], [6.26, 5.519, 13.947], [3.78, 11.789, 11.62], [1.091, 4.86, 11.374], [1.69, 11.44, 0.405], [13.844, 0.395, 6.711], [12.139, 0.081, 5.095], [12.605, 3.944, 2.629], [8.077, 13.516, 5.953], [3.384, 5.237, 11.748], [14.195, 10.728, 13.455], [0.87, 9.524, 11.689], [9.078, 5.242, 6.744], [10.727, 4.317, 10.783], [2.069, 13.477, 12.334], [6.801, 7.503, 10.646], [12.883, 12.888, 1.392], [5.692, 14.102, 3.893], [5.298, 6.133, 7.778], [8.498, 9.973, 1.046], [2.288, 12.179, 6.118], [9.108, 7.348, 9.709], [3.853, 7.509, 11.229], [12.079, 6.954, 1.075], [3.449, 12.811, 8.041], [10.202, 2.354, 7.687], [6.546, 9.782, 10.347], [2.374, 2.768, 2.31], [12.523, 13.562, 11.628], [7.931, 1.724, 10.532], [13.56, 9.84, 8.346], [1.959, 5.356, 4.838]]}}, "run_times": ["melt and quench on a learned NEP in LAMMPS, and an anneal on PET-MAD-S 1.6, 6 runs (100 atoms): 732 to 1,389 s each on 4 vCPUs (AMD EPYC, Intel Xeon).", "r²SCAN+rVV10 relaxation in VASP, 6 runs (100 atoms): 1,047 to 2,803 s each on 16 vCPUs (AMD EPYC, Intel Xeon).", "r²SCAN response to a field in VASP, with no result, 3 runs: 96 to 123 s each on 16 vCPUs (Intel Xeon).", "r²SCAN+rVV10 elastic constants in VASP, 5 runs (100 atoms): 972 to 1,997 s each on 16 vCPUs (AMD EPYC, Intel Xeon).", "HSE06 levels in VASP, 4 runs (100 atoms): 181 to 587 s each on 16 vCPUs (AMD EPYC, Intel Xeon).", "r²SCAN optical spectrum in VASP, 4 runs (100 atoms): 471 to 974 s each on 16 vCPUs (AMD EPYC, Intel Xeon).", "r²SCAN response to a field in VASP (100 atoms): 3,052 s on 16 vCPUs (AMD EPYC).", "a step, with no result: 284 s on 16 vCPUs (Intel Xeon).", "r²SCAN+rVV10 elastic constants in VASP, with no result: 691 s on 16 vCPUs (AMD EPYC)."]}